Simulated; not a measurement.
{"formula": "Na2UMoO6", "space_group": "P2_1/c", "property": "orbital make-up of the electronic states", "method": {"name": "r²SCAN+U (U = 1 eV on uranium and 2.7 eV on Mo), with Löwdin's projections of the states", "program": "dft", "known_error": "We haven't tested it with a U on an f shell, and without a U another choice of orbitals often changes a share by 10 to 60% of itself, and typically moves a centre by 0.1 eV, or by 0.3 for an early metal's d and 0.7 for a metal's p."}, "notes": ["The DFT code projects the states on free atoms' orbitals, made orthogonal by Löwdin's method, and our own script averages over energy, so counts and shares are approximate.", "A shell's centre is the mean energy of the middle 80% of its filled states, over all its element's atoms, and its marks are the means around their 10% and 90% points. Its count includes its share of the bonds, so a formally empty shell has one too.", "What a shell has below the lowest energy that is counted, as in the 2s bands of N, O and F, is left out, so its count can be short.", "Energies are from the valence-band top, and states are counted down to −12 eV. A shell may have gaps between its marks, so its centre is a mean and needn't be a level. Weight in a distant band can pull a mark far out, and the centre too.", "The U lowers the filled states of the shell that it acts on and raises the empty ones, so these figures depend on its size.", "In reality the 5f states of U are much changed by spin–orbit coupling and by correlation, which are left out, so their figures are only a rough guide.", "The shares of the highest filled and the lowest empty state are means over any states that are degenerate with them. Those within 0.3 eV can differ, since a flatter band nearby can outweigh that state.", "The rest of the states lies in shells that aren't named, such as most elements' outer s, or in no orbital, as between the atoms. Most metals' empty p shells aren't projected on, so their neighbours' counts and shares take in part of that weight.", "The d shell of U is wide enough to take in part of the neighbours' states, so its weight in the filled states can be too high.", "The remaining notes are on the crystal's structure and ground state.", "The gap in r²SCAN+U may be too narrow, but a U on Mo or W can also open a gap in a crystal that is really a metal.", "r²SCAN+U can choose the wrong magnetic order, or give one to a crystal that really has none."], "caution": "The crystal's structure or ground state is in some doubt; see the notes after the results.", "structure": {"cell": {"a": 5.595, "b": 5.681, "c": 9.727, "beta": 124.94}, "sites": [["Na", "4e", 0.2425, 0.0348, 0.7499], ["U", "2a", 0, 0, 0], ["Mo", "2d", 0.5, 0, 0.5], ["O", "4e", 0.154, 0.2095, 0.4542], ["O", "4e", 0.2577, 0.7132, 0.4538], ["O", "4e", 0.3439, 0.0258, 0.2574]], "relaxed_in": "r²SCAN+U (U = 1 eV on uranium and 2.7 eV on Mo)", "starting_structure": "a calculated one from the Alexandria database"}, "values": {"filled_shells": {"U 6d": {"electrons_per_atom": 1.8, "centre_eV": -4.96, "lower_mark_eV": -6.3, "upper_mark_eV": -3.2}, "U 5f": {"electrons_per_atom": 2.4, "centre_eV": -3.57, "lower_mark_eV": -5.1, "upper_mark_eV": -1.6}, "Mo 4d": {"electrons_per_atom": 3.7, "centre_eV": -4.18, "lower_mark_eV": -6.3, "upper_mark_eV": -0.6}, "O 2p": {"electrons_per_atom": 4.8, "centre_eV": -3.87, "lower_mark_eV": -5.9, "upper_mark_eV": -2.3}}, "shares_within_0.3_eV_of_the_valence_band_top_percent": {"O 2p": 46, "Mo 4d": 44, "U 5f": 6, "U 6d": 1, "the rest": 3}, "shares_within_0.3_eV_of_the_conduction_band_bottom_percent": {"U 5f": 82, "Mo 4d": 12, "O 2p": 4, "the rest": 1}, "shares_of_the_highest_filled_state_percent": {"O 2p": 51, "Mo 4d": 47, "U 6d": 1, "the rest": 2}, "shares_of_the_lowest_empty_state_percent": {"U 5f": 55, "Mo 4d": 36, "O 2p": 7, "the rest": 3}, "other_spins_edge_below_the_valence_band_top_eV": 2.03, "other_spins_edge_above_the_conduction_band_bottom_eV": 0.33, "top_and_bottom_have_opposite_spins": false}, "ground_state": {"method": "r²SCAN+U", "program": "dft", "energy_above_hull_meV_per_atom": 81, "magnetic_order": "ferromagnetic"}, "notes_on_the_results": {"notes": ["The remaining notes are on the crystal's structure and ground state.", "The gap depends on the magnetic order: on the k-points of the final runs in r²SCAN+U, an order with opposed spins at +3.1 meV per Mo has a gap about 0.5 eV wider than the given order's.", "The electrons with a U may settle in several states, and this is the lowest that a search found in this cell."]}, "run_times": {"this_property": ["r²SCAN+U single point with density of states (20 atoms, 120 k-points, 700-point k-mesh for the density of states, spin-polarised): 1.9 min on 16 vCPUs (Intel Xeon)."]}}